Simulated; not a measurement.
{"title": "Selective deposition: a molecule's loss from a full layer of BuPO₃H₂ [butylphosphonic acid] on bare C54-TiSi₂(001), by H₂ [hydrogen]", "notation": "A star marks what is bound to the surface. Where an atom or a bond is called the face's, it may be the layer's.", "scope": "Only a few sorts of loss were searched, and “the by-product” is whatever leaves the layer. The co-reactant has to react within the layer. Any that splits elsewhere on the metal and diffuses in is left out. No other isomer of what leaves was searched.", "series": [{"series": "Selective deposition: a molecule's loss from a layer of BuPO₃H₂ [butylphosphonic acid] on each surface, by H₂ [hydrogen]", "what_changes": "the surface"}, {"series": "Selective deposition: a molecule's loss from a layer of each inhibitor on bare C54-TiSi₂(001), by H₂ [hydrogen]", "what_changes": "the inhibitor"}, {"series": "Selective deposition: a molecule's loss from a layer of BuPO₃H₂ [butylphosphonic acid] on bare C54-TiSi₂(001), by each co-reactant", "what_changes": "the co-reactant"}], "method": {"slab": "The slab was cut from the bulk crystal, with 4 atomic layers. The lowest 2 are held at the bulk's places. It carries a layer of PC₄H₁₀O₃ and H from BuPO₃H₂, held by O–Ti bonds (BuPO₃H₂ → PC₄H₁₀O₃* + H*), with 6 in the cell, or 3.8 per nm². Learned potentials proposed that packing, and it's full by our own criterion. For each sort of loss up to three molecules were tried, from the half that the potential finds better held (or the nearest pairs, for a disulfide), and the easiest is given. A weaker one may go sooner, and the last ones later. For this record DFT relaxed all but the 48 held atoms of the slab's 210 (Ti₃₂Si₆₄P₆C₂₄H₆₆O₁₈), in a periodic cell of 12.55 by 12.62 Å at 98° (1.57 nm²) that is 30 Å high.", "dft": "Plane-wave PAW DFT, with a cutoff of 540 eV (around which the plane waves fade out), a 2×2 mesh of k-points shifted from Γ by 0.5 and 0.5 of a step, Gaussian smearing of 0.2 eV and a dipole correction. Each gas is one molecule in a box, at the same cutoff. Structures were converged on r²SCAN+rVV10's own forces, to 0.03 eV/Å unless a doubt says otherwise, by our optimiser, in which a learned potential only chooses the next point. Each energy is then a single point with a search for lower electronic states, magnetic ones included. The values in optB88-vdW, rev-vdW-DF2 and RPBE are such single points on r²SCAN+rVV10's structures, and not those methods' own minima or saddles. RPBE has no dispersion term, so can put a state that dispersion binds, as it does a large adsorbed molecule, far too high.", "search_for_poses": "The bound state is the lowest unreacted one that the searches for reactions met, so only places near the reacting sites were tried.", "search_for_reactions": "The sorts of reaction were chosen by rule, from the molecule's groups and the face's sites. Each was searched with the potential PET-MAD (PET-MAD-S 1.6, learned from r²SCAN without spin), with D3(BJ) added, from many docked starts at a few sites of each kind, by climbing from half-made bonds and by driving them. DFT followed the likeliest paths of the likeliest sorts, going by their tops and by how firmly their products are held. A product is its own path's, and a lower one may lie at another site. A saddle has a negative curvature in DFT, and was followed down on both sides. No barrier was searched for between the gas, the bound state and a path's own start. A lower path, or another reaction altogether, may exist.", "warnings": "The optimiser's points go through the program's interface for dynamics, which can warn of a trajectory's energy whenever the search jumps to an unrelated structure. A real change of electronic state at a given structure shows against its single point, and is then listed as a doubt.", "states": "All of these are r²SCAN+rVV10's, unless a key names another method. An atom's number is its place in the cell, and a bonded neighbour is any atom within about 1.3 times the sum of the covalent radii, which at a saddle can be a mere contact. Energies count from the surface before the step, with any arriving gas far away. An imaginary wavenumber is from DFT's curvature along a direction that the optimiser's model gave, so its size is a lower limit. Where a molecule has no bound empty level, its LUMO is a state of its box. The dipole is the whole cell's, and is positive where its positive end is on top. Lists of vibrations hold the other atoms still, and so can give a smaller imaginary one. Positions are those of the molecule and the atoms that hold it, with the vacuum along +z."}, "known_errors": ["This method's transition states missed our check against measurements: r²SCAN+rVV10 put 18 of 19, mostly of small molecules on silicon and metals, lower against the gas than experiments do, and was off by 0.38 eV on average (76% of their mean size, or 3.7 decades in a rate at 250 °C), and rev-vdW-DF2 by 0.30 eV (59%). A second check judged r²SCAN+rVV10's mean errors by pass marks that we fixed beforehand. Its measurements are mostly of small molecules, and its desorptions mostly of weakly bound ones, near 200 K. The 55 free-energy barriers to desorption from metals were 22% off, mostly too high, which passes, but is no better than guessing one value for all (rev-vdW-DF2 was 30% off, mostly too low, and misses). Without Au and Ag r²SCAN+rVV10's error is 32%, which would miss. The 31 on bare oxides and graphite were 18% off, which passes (rev-vdW-DF2 was 29% off, and misses). The 20 prefactors of desorption were 1.5 decades off, mostly too high, which only just passes, but is no better than guessing one value for all. The 16 free-energy barriers to a first reaction on metals were 26% off, mostly too low, which misses (rev-vdW-DF2 was 26% off, mostly too low, and misses). The 14 free-energy barriers to a layer's decomposition on metals were 51% off, mostly too high, which misses, and is no better than guessing one value for all (rev-vdW-DF2 was 50% off, and misses). The worst was four times too high, in a perfect layer that left its fragments no free site, and 3 more layers gave no value. The 10 chances that a precursor reacts at a collision were 4.2 decades off, too high in 8, which misses, and is no better than guessing one value for all (rev-vdW-DF2 was 4.0 decades off, too high in 8, and misses). About half of those references are our estimates from the dose that saturates a face, whereas the calculation is for its best site. The 12 chances that H₂ or CH₄ reacts at a collision with a metal were 1.6 decades off, too high in 12, which passes (rev-vdW-DF2 was 1.0 decades off, too high in 10, and passes). The 43 full layers' densities were 27% off, which misses. On metals the outcome was right for 42 of 43 molecules that react on heating, and 18 of 27 that leave whole, which misses. Another 5 of its slowest cases hadn't ended. No rate was checked for a precursor of Mo, Ru or Hf, on a native oxide, or for any precursor on a layer.", "Outside the rates, energies are electronic ones, extrapolated to no smearing, with no zero-point, thermal or entropy terms and no spin–orbit coupling. They hold for this slab and coverage, and the slab's size wasn't varied for this case.", "The layer is one small, perfect patch, and its neighbours' rearranging adds noise to every energy. A molecule beside a gap, a step or an earlier loss may go much sooner. One that has made further bonds to the face or to its neighbours, which this layer leaves out, may go much later.", "These are calculated steps on ideal slabs, and no forecast of whether or where a film grows, even where the methods agree. A rule that we built on such steps called 22 of 50 published cases of selective deposition rightly (44%), where always saying “no selectivity” gets 25.", "The TiSi₂(001) slab isn't in its lowest form. The values here count from the slab as it was prepared, unless they say otherwise. We didn't test whether a state has taken a lower form."], "doubts": ["Some of these results are doubtful; see the notes after them."], "binding": {"value": {"quantity": "adsorption energy, which is negative where it binds. With its sign turned it's the barrier to desorption, if none lies in the way of adsorption", "eV": {"r²SCAN+rVV10": -0.03, "optB88-vdW": -0.06, "rev-vdW-DF2": -0.02, "RPBE": 0.17}, "agreement": "The slab's 3 methods with dispersion agree on the sign, and span 0.04 eV."}, "held_by": "no bond or hydrogen bond, going by distances", "shortest_distances_Å": {"its H to the face's O": 2.49}, "states": {"the surface alone": {"bonded_neighbours_Å": {"O122": "P120 1.54, Ti73 1.99", "O199": "H209 0.99, P196 1.56"}, "bader_charges_e": {"O122": -1.51, "O199": -1.47}, "work_function_eV": 3.43, "dipole_e_Å": 0.39}, "the free molecule": {"bonded_neighbours_Å": {"H211": "H212 0.74", "H212": "H211 0.74"}, "bader_charges_e": {"H211": 0.0, "H212": 0.0}, "homo_lumo_gap_eV": {"r²SCAN+rVV10": 10.91}}, "the bound molecule": {"bonded_neighbours_Å": {"O122": "P120 1.54, Ti73 2.00", "O199": "H209 0.99, P196 1.56", "H211": "H212 0.74", "H212": "H211 0.74"}, "bader_charges_e": {"O122": -1.51, "O199": -1.48, "H211": 0.01, "H212": -0.02, "sum over the atoms from the gas": -0.01}, "work_function_eV": 3.42, "dipole_e_Å": 0.39}}, "vibrations": {"method": "r²SCAN+rVV10, harmonic, with imaginary wavenumbers written as negative", "moving_atoms": "H2", "zero_point_energy_less_the_reactants_eV": 0.07, "wavenumbers_per_cm": [4367, 327, 310, 275, 207, 152]}}, "reactions": [{"sort": "the group's replacement by the co-reactant", "equation": "C₄H₁₀O₃P* + H₂ → BuPO₃H₂ + H*", "reacting_bonds": {"where_the_path's_search_began": "at a TiH bonded to one O, seven Si and two Ti, for the third molecule that was tried", "bonds_to_form": ["H212–O121"], "bonds_to_break": ["H211–H212"], "pairs_that_the_search_drew_together": ["H211–Ti78"], "bonds_free_to_break_or_stay": ["O121–Ti78", "O122–Ti73"]}, "outcome": "One saddle was found on the path. The product has a lower form, which a learned potential found and DFT relaxed, and the way to it wasn't calculated.", "doubts": ["Some of these results are doubtful; see the notes after them."], "values": [{"quantity": "barrier, from the bound molecule to the highest saddle", "eV": {"r²SCAN+rVV10": 0.81, "optB88-vdW": 0.84, "rev-vdW-DF2": 0.78, "RPBE": 0.47}, "agreement": "The slab's 3 methods with dispersion span 0.06 eV, or 7% of r²SCAN+rVV10's value."}, {"quantity": "energy of the highest saddle, from the reactants apart", "eV": {"r²SCAN+rVV10": 0.79, "optB88-vdW": 0.79, "rev-vdW-DF2": 0.76, "RPBE": 0.63}, "agreement": "The slab's 3 methods with dispersion agree on the sign, and span 0.03 eV, or 4% of r²SCAN+rVV10's value. RPBE, without dispersion, has the same sign as r²SCAN+rVV10."}, {"quantity": "reaction energy with all the products on the surface, from the reactants apart", "eV": {"r²SCAN+rVV10": 0.68, "optB88-vdW": 0.68, "rev-vdW-DF2": 0.62, "RPBE": 0.49}, "agreement": "The slab's 3 methods with dispersion agree on the sign, and span 0.06 eV, or 9% of r²SCAN+rVV10's value. RPBE, without dispersion, has the same sign as r²SCAN+rVV10."}, {"quantity": "reaction energy with the by-product in the gas, from the reactants apart"}, {"quantity": "the same, with the product in its settled form", "eV": {"r²SCAN+rVV10": 3.11, "optB88-vdW": 3.31, "rev-vdW-DF2": 2.88, "RPBE": 1.07}, "agreement": "The slab's 3 methods with dispersion agree on the sign, and span 0.43 eV, or 14% of r²SCAN+rVV10's value. RPBE, without dispersion, has the same sign as r²SCAN+rVV10."}, {"quantity": "desorption energy of the by-product, which includes the surface's relaxation afterwards, with no barrier searched for", "eV": {"r²SCAN+rVV10": 3.04, "optB88-vdW": 3.23, "rev-vdW-DF2": 2.86, "RPBE": 0.87}, "agreement": "The slab's 3 methods with dispersion agree on the sign, and span 0.37 eV, or 12% of r²SCAN+rVV10's value. RPBE, without dispersion, has the same sign as r²SCAN+rVV10."}], "states": [{"state": "the path's start", "is": "a minimum", "energy_eV": 0.52, "lengths_Å": {"H212–O121": 1.87, "H211–H212": 0.79, "H211–Ti78": 1.95, "O121–Ti78": 3.76, "O122–Ti73": 1.87}, "other_bonds_since_the_reactants": "Ti78–H212 and Si82–Si92 formed"}, {"state": "the saddle", "is": "a saddle", "energy_eV": 0.79, "lengths_Å": {"H212–O121": 1.25, "H211–H212": 0.96, "H211–Ti78": 1.83, "O121–Ti78": 3.71, "O122–Ti73": 1.91}, "angles_deg": {"H211–H212–O121": 166, "Ti78–O121–H212": 15}, "imaginary_wavenumber_per_cm": 646, "bonded_neighbours_Å": {"Ti73": "O122 1.91, 8 Si at 2.61 to 2.80", "Ti78": "H211 1.83, H115 1.86, 8 Si at 2.53 to 3.04", "O121": "H212 1.25, P120 1.52", "O122": "P120 1.53, Ti73 1.91", "H211": "H212 0.96, Ti78 1.83", "H212": "H211 0.96, O121 1.25"}, "bader_charges_e": {"Ti73": 1.44, "Ti78": 1.35, "O121": -1.47, "O122": -1.5, "H211": -0.44, "H212": 0.45}, "work_function_eV": 3.34, "dipole_e_Å": 0.46}, {"state": "the path's end", "is": "a minimum", "energy_eV": 0.68, "lengths_Å": {"H212–O121": 1.05, "H211–H212": 1.23, "H211–Ti78": 1.78, "O121–Ti78": 3.89, "O122–Ti73": 1.94}, "bonded_neighbours_Å": {"Ti73": "O122 1.94, 8 Si at 2.61 to 2.85", "Ti78": "H211 1.78, H115 1.92, 8 Si at 2.52 to 3.07", "O121": "H212 1.05, P120 1.55", "O122": "P120 1.52, Ti73 1.94", "H211": "Ti78 1.78", "H212": "O121 1.05"}, "bader_charges_e": {"Ti73": 1.43, "Ti78": 1.37, "O121": -1.46, "O122": -1.52, "H211": -0.51, "H212": 0.58}, "work_function_eV": 3.25, "dipole_e_Å": 0.53}, {"state": "the surface after the step", "is": "a minimum", "lengths_Å": {"H211–Ti78": 1.98}, "bonded_neighbours_Å": {"Ti73": "8 Si at 2.51 to 2.84", "Ti78": "H115 1.98, H211 1.98, 8 Si at 2.53 to 3.05", "H211": "Si86 1.68, Ti78 1.98"}, "bader_charges_e": {"Ti73": 1.22, "Ti78": 1.31, "H211": -0.64}, "work_function_eV": 3.4, "dipole_e_Å": 0.42, "other_bonds_since_the_reactants": "Si86–H211 formed"}, {"state": "the leaving gas", "is": "a molecule of PC₄H₁₁O₃", "lengths_Å": {"H212–O121": 0.96}, "bonded_neighbours_Å": {"O121": "H212 0.96, P120 1.60", "O122": "P120 1.47", "H212": "O121 0.96"}, "bader_charges_e": {"O121": -1.39, "O122": -1.54, "H212": 0.61}, "homo_lumo_gap_eV": {"r²SCAN+rVV10": 6.81}}, {"state": "the settled product", "bonded_neighbours_Å": {"Ti73": "8 Si at 2.50 to 2.82", "Ti78": "H211 1.93, H115 2.02, 8 Si at 2.53 to 3.04", "H211": "Si86 1.71, Ti78 1.93"}, "bader_charges_e": {"Ti73": 1.2, "Ti78": 1.31, "H211": -0.64}, "work_function_eV": 3.2, "dipole_e_Å": 0.59}], "vibrations_at_its_top": {"method": "r²SCAN+rVV10, harmonic, with imaginary wavenumbers written as negative", "moving_atoms": "C4H12O4P", "zero_point_energy_less_the_reactants_eV": 0.09, "wavenumbers_per_cm": [3088, 3082, 3070, 3050, 3020, 3012, 3008, 2994, 2987, 2785, 1976, 1497, 1486, 1483, 1472, 1428, 1395, 1378, 1366, 1333, 1328, 1304, 1277, 1236, 1223, 1117, 1110, 1102, 1078, 1060, 1045, 1026, 985, 951, 900, 896, 885, 793, 774, 763, 719, 552, 510, 433, 415, 400, 345, 316, 292, 279, 256, 248, 196, 155, 140, 120, 112, 101, 84, 80, 54, 44, -657]}, "positions_Å": {"the saddle": "Ti73 0.39 2.31 12.55; Ti78 -3.82 0.86 12.47; C116 -3.30 5.11 19.15; C117 -2.42 5.08 17.91; C118 -2.00 3.66 17.55; C119 -1.10 3.62 16.31; P120 -0.64 1.99 15.75; O121 -1.84 1.07 15.60; O122 0.13 2.21 14.44; O123 0.33 1.41 16.82; H124 -4.17 4.47 19.03; H125 -2.75 4.76 20.03; H126 -3.65 6.12 19.37; H127 -1.53 5.70 18.07; H128 -2.95 5.52 17.06; H129 -1.49 3.19 18.40; H130 -2.89 3.06 17.35; H131 -1.60 4.10 15.46; H132 -0.16 4.16 16.47; H133 0.65 0.49 16.51; H211 -3.59 1.00 14.29; H212 -2.76 1.06 14.75", "the surface after the step": "Ti73 0.41 2.34 12.34; Ti78 -3.84 0.80 12.43; Si86 -1.35 0.12 12.45; H211 -2.32 0.68 13.70"}, "notes_on_the_results": {"doubts": ["The path's start lies 0.54 eV above the adsorbed complex. No path up to it was converged, so a higher saddle may lie there."]}}], "notes_on_the_results": {"doubts": ["This four-layer slab takes a slight (2×1) distortion, which is calculated and not a measured one.", "The layer is crowded, in that its weakest molecule gains 1.1 eV less than a lone one in r²SCAN+rVV10. Any one molecule's loss can relieve that, so a fast loss may only thin the layer."]}, "run_times": ["r²SCAN+rVV10 relaxation, with the learned potential PET-MAD choosing the steps, 7 runs (193 to 212 atoms): 297 to 825 s each on 16 vCPUs (AMD EPYC, Intel Xeon).", "r²SCAN+rVV10 single point, with a search for lower electronic states, 10 runs (193 to 212 atoms): 1,092 to 3,770 s each on 16 vCPUs (AMD EPYC, Intel Xeon).", "r²SCAN+rVV10 relaxation of a molecule in the DFT code, with the learned potential PET-MAD choosing the steps, 2 runs (2 to 19 atoms): 13 to 83 s each on 8 vCPUs (AMD EPYC, Intel Xeon).", "r²SCAN+rVV10 single point of a molecule in the DFT code, with a search for lower electronic states, 2 runs (2 to 19 atoms): 18 to 64 s each on 8 vCPUs (AMD EPYC, Intel Xeon).", "search for the step's paths with the learned potential PET-MAD and D3(BJ) (212 atoms): 11,358 s on 32 vCPUs (AMD EPYC).", "r²SCAN+rVV10 search for saddles and their ends in the DFT code, with the learned potential PET-MAD choosing the steps (212 atoms): 3,462 s on 16 vCPUs (Intel Xeon).", "anneals by molecular dynamics, and relaxations with a learned potential, and not DFT (193 atoms): 80 s on one shared H100.", "rev-vdW-DF2 single point, with a search for lower electronic states, 2 runs (193 to 210 atoms): 1,335 to 2,769 s each on 16 vCPUs (Intel Xeon).", "optB88-vdW single point, with a search for lower electronic states, 2 runs (193 to 210 atoms): 451 to 1,406 s each on 16 vCPUs (AMD EPYC, Intel Xeon).", "RPBE single point, with a search for lower electronic states, 2 runs (193 to 210 atoms): 596 to 1,132 s each on 16 vCPUs (AMD EPYC, Intel Xeon).", "rev-vdW-DF2 single point of a molecule in the DFT code, with a search for lower electronic states, 2 runs (2 to 19 atoms): 10 to 131 s each on 8 vCPUs (AMD EPYC, Intel Xeon).", "optB88-vdW single point of a molecule in the DFT code, with a search for lower electronic states, 2 runs (2 to 19 atoms): 10 to 88 s each on 8 vCPUs (AMD EPYC, Intel Xeon).", "RPBE single point of a molecule in the DFT code, with a search for lower electronic states, 2 runs (2 to 19 atoms): 6 to 62 s each on 8 vCPUs (AMD EPYC, Intel Xeon).", "rev-vdW-DF2 single points on 4 structures in the DFT code, with a search for lower electronic states (212 atoms): 1,985 s on 16 vCPUs (AMD EPYC).", "optB88-vdW single points on 4 structures in the DFT code, with a search for lower electronic states (212 atoms): 3,296 s on 16 vCPUs (Intel Xeon).", "RPBE single points on 4 structures in the DFT code, with a search for lower electronic states (212 atoms): 1,886 s on 16 vCPUs (AMD EPYC).", "r²SCAN+rVV10 force constants by finite differences in the DFT code, 10 runs (193 to 212 atoms): 758 to 7,213 s each on 16 vCPUs (AMD EPYC, Intel Xeon).", "r²SCAN+rVV10 force constants by finite differences in the DFT code, 2 runs (2 to 19 atoms): 25 to 730 s each on 8 vCPUs (AMD EPYC)."]}